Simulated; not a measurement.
{"formula": "Sc3BO6", "space_group": "Cmc2_1", "property": "dielectric response", "method": {"name": "r²SCAN perturbation theory, at 0 K", "program": "dft", "known_error": "In our tests against measurements, in r²SCAN, electronic permittivities under 5, in transition metals' compounds, were typically 10% off (4 crystals), and static ones under 20 were 4% off (85, mostly measured at room temperature)."}, "notes": ["The indices and the reflectance, at normal incidence, hold well below the gap and above the vibrations, and the polarisability is by Clausius and Mossotti's relation. A single permittivity is a mean over directions, and the single index and the reflectance follow from the mean electronic permittivity. The principal indices are listed lowest first, and the birefringence is their spread.", "Tensors have x along a and y in the plane of a and b, and a Born tensor is that of the atom at its site's listed position, with a row for each direction of the field. An element's sites are numbered in the structure's order.", "The listed frequencies are harmonic, at Γ and transverse, with each degenerate set given once. Stability away from Γ wasn't calculated.", "The static permittivity is for a cell that keeps its shape, so it leaves out any part from a piezoelectric strain.", "The remaining notes are on the crystal's structure and ground state.", "The gap in r²SCAN is typically 20 to 30% too narrow, by our tests."], "structure": {"cell": {"a": 8.159, "b": 10.212, "c": 4.84}, "sites": [["Sc", "4a", 0, 0.1021, 0], ["Sc", "8b", 0.1903, 0.3933, 0.0569], ["B", "4a", 0, 0.3044, 0.6066], ["O", "4a", 0, 0.2942, 0.3001], ["O", "4a", 0, 0.4411, 0.72], ["O", "8b", 0.1447, 0.24, 0.742], ["O", "8b", 0.1617, 0.0198, 0.281]], "relaxed_in": "r²SCAN", "starting_structure": "a calculated one from the Alexandria database"}, "values": {"static_permittivity": 16.2, "electronic_permittivity": 4.25, "ionic_permittivity": 11.9, "refractive_index": 2.06, "principal_refractive_indices": [2.031, 2.077, 2.08], "birefringence": 0.049, "reflectance_below_the_gap": 0.12, "electronic_polarisability_Å3_per_formula_unit": 12.5, "static_permittivity_tensor": [[16.7, 0, 0], [0, 15.2, 0], [0, 0, 16.6]], "electronic_permittivity_tensor": [[4.33, 0, 0], [0, 4.12, 0], [0, 0, 4.31]], "born_charges_e": [{"site": "Sc1", "mean": 3.67, "tensor": [[3.76, 0, 0], [0, 3.44, -0.29], [0, -0.28, 3.8]]}, {"site": "Sc2", "mean": 3.83, "tensor": [[4.01, 0.37, 0.14], [0.32, 3.7, -0.03], [0.12, -0.07, 3.8]]}, {"site": "B", "mean": 2.55, "tensor": [[2.24, 0, 0], [0, 2.4, -0.19], [0, 0.05, 3.0]]}, {"site": "O1", "mean": -2.27, "tensor": [[-1.95, 0, 0], [0, -1.82, 0.14], [0, 0.06, -3.05]]}, {"site": "O2", "mean": -2.18, "tensor": [[-2.11, 0, 0], [0, -2.45, 0.01], [0, 0.05, -1.96]]}, {"site": "O3", "mean": -2.23, "tensor": [[-2.32, 0.32, -0.02], [0.39, -2.39, -0.15], [0.08, -0.13, -1.97]]}, {"site": "O4", "mean": -2.49, "tensor": [[-2.65, -0.13, -0.32], [-0.07, -2.09, -0.17], [-0.23, -0.12, -2.72]]}], "infrared_active_frequencies_cm-1": [155, 185, 202, 207, 240, 248, 259, 263, 284, 285, 298, 299, 321, 326, 357, 360, 373, 377, 382, 392, 405, 416, 424, 440, 467, 470, 492, 496, 525, 546, 580, 628, 647, 660, 665, 685, 750, 800, 807, 817, 840, 855, 899, 899], "permittivity_that_each_adds": [0.45, 0.04, 0.15, 0.05, 0.46, 0.72, 0.44, 2.17, 1.47, 0.0, 0.11, 0.58, 0.37, 0.12, 0.01, 0.51, 0.02, 0.21, 0.76, 0.21, 0.72, 0.0, 0.2, 0.33, 0.29, 0.08, 0.0, 0.1, 0.29, 0.14, 0.02, 0.04, 0.0, 0.0, 0.04, 0.04, 0.0, 0.02, 0.0, 0.24, 0.23, 0.26, 0.0, 0.01], "other_optical_frequencies_cm-1": [159, 215, 231, 273, 295, 324, 347, 395, 456, 470, 615, 715, 898], "highest_polar_longitudinal_frequency_cm-1": 982}, "ground_state": {"method": "r²SCAN", "program": "dft", "energy_above_hull_meV_per_atom": 56, "magnetic_order": "none"}, "notes_on_the_results": {"notes": ["Of the 11.9 that the ions add to the mean permittivity, 2.17 comes from the vibration at 263 cm⁻¹ (kinetic energy 62% O and 31% Sc) and 1.47 from that at 284 cm⁻¹ (59% Sc and 38% O). The lowest vibration that adds 0.1 or more is at 155 cm⁻¹ (49% O and 49% Sc), and adds 0.45. The polar vibrations' mean frequency, weighted by what each adds and taken over inverse squares, is 294 cm⁻¹.", "The lowest optical vibration's kinetic energy is 49% O and 49% Sc, and the highest one's 74% B and 23% O."]}, "run_times": {"this_property": ["r²SCAN DFPT Γ-point phonons, permittivity and Born charges with their ground state (20 atoms, 54 k-points, further k-points of its own for the field's response): 3.0 min on 4 vCPUs (Intel Xeon 6975P-C)."]}}